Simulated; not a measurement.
{"formula": "BaCa4Ag2", "space_group": "P2_1/m", "property": "magnetic ground state among collinear orders", "method": {"name": "r²SCAN", "program": "dft", "known_error": "On metals with no moment on V to Ni or in an f shell in our tests, it told rightly whether a magnet has a net moment or is an antiferromagnet in 4 of 7, gave moments to 7 of 18 that have no magnetic order, and made weak magnets' moments several times too large. Its competing phases and elements may have used any of our builds. Put on one zero, their energies agreed within 0.13 meV per atom in nine of ten, but about one magnetic run in fifty ended in another state."}, "notes": ["The moments are spins alone, and a site's is that within a sphere whose radius is about 0.4 of its atom's shortest bond.", "The polarisation is averaged over about 0.1 eV."], "caution": "Some of these results are doubtful; see the notes after them.", "structure": {"cell": {"a": 8.488, "b": 6.994, "c": 9.113, "beta": 112.31}, "sites": [["Ba", "2e", 0.0051, 0.25, 0.3489], ["Ca", "2e", 0.3464, 0.25, 0.7711], ["Ca", "2e", 0.6052, 0.25, 0.4839], ["Ca", "4f", 0.2446, 0.0004, 0.0814], ["Ag", "2e", 0.5826, 0.25, 0.127], ["Ag", "2e", 0.9829, 0.25, 0.7841]], "relaxed_in": "r²SCAN", "starting_structure": "a calculated one from the Alexandria database"}, "values": {"magnetic_order": "ferromagnetic", "kind_of_order_is_decided_in_this_method": false, "net_moment_μB_per_formula_unit": 0.25, "magnetisation_T": 0.012, "site_moments_μB": {"Ba": 0.03}, "spin_polarisation_at_fermi_level_percent": 7, "list_of_orders": [{"order": "parallel spins", "energy_meV_per_magnetic_atom": 0}, {"order": "no moments", "energy_meV_per_magnetic_atom": 3.6}]}, "ground_state": {"method": "r²SCAN", "program": "dft", "energy_above_hull_meV_per_atom": 47}, "notes_on_the_results": {"notes": ["By their coarse meshes of k-points, the list's energies can be several meV off.", "The magnetic order is undecided, since no order with opposed spins was tried. The values are for parallel spins. DFT often gives a metal weak moments that the real one lacks, so this one's may not be real.", "This is the lowest state found from two collinear starts. The list's distances and energies, per magnetic atom, are from rougher runs with fewer k-points, on the structure relaxed from parallel spins. With the two compared states relaxed and with the full k-points, the best other state lies 2.4 meV per magnetic atom higher. Most of the moment lies outside the spheres of the atoms that count as magnetic, so these energies aren't couplings between those atoms' spins. The atoms that count as magnetic here are all of the Ba and 1/4 of the Ca."]}}